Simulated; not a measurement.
{"formula": "SnNb2O6", "space_group": "C2/c", "property": "the gap in a hybrid made for molecules, with unscreened exchange at long range", "method": {"name": "a long-range corrected hybrid, starting from the crystal as relaxed in r²SCAN", "program": "dft", "settings": {"hybrid": "LC-wPBE"}, "run_in": "LC-ωPBE", "as_run": ["The DFT code calculated the crystal as relaxed in r²SCAN, with no atom moved, in LC-ωPBE, which has no exact exchange at short range and 100% at long range, on PBE."], "in_general": "CAM-B3LYP (Yanai et al., 2004) and LC-ωPBE (Vydrov and Scuseria, 2006) lack a crystal's screening. Spin–orbit coupling and zero-point motion are left out. Allowing for those, in our tests CAM-B3LYP's gaps were 1 to 3 eV too wide in semiconductors and main-group oxides, and LC-ωPBE's 4 to 5, reaching 5 and 7 with partly filled d shells. CAM-B3LYP was within about 1 eV in alkali halides and alkaline-earth fluorides. The DFT code gives the levels and the moments. Our own scripts find the band edges, taking levels between the k-mesh's points from a like hybrid of shorter range."}, "notes": ["The DFT code calculated the crystal as relaxed in r²SCAN, with no atom moved, in LC-ωPBE, which has no exact exchange at short range and 100% at long range, on PBE."], "values": {"band_gap_by_LC-ωPBE_in_eV": 7.26}, "structure": {"cell": {"a": 17.168, "b": 4.892, "c": 5.586, "beta": 91.4}, "sites": [["Sn", "4e", 0, 0.2273, 0.25], ["Nb", "8f", 0.1699, 0.2407, 0.6749], ["O", "8f", 0.0729, 0.0804, 0.5931], ["O", "8f", 0.1435, 0.4605, 0.9267], ["O", "8f", 0.2192, 0.0607, 0.3508]], "relaxed_in": "r²SCAN", "starting_structure": "a measured one from the Crystallography Open Database"}, "notes_on_the_results": {"notes": ["Band gap (LC-ωPBE): 7.26 eV, indirect, from the zone-boundary point k = (1, 0, 0) to a point near k = (0.98, 0.27, −0.14). The least direct gap is 7.44 eV, at a point near k = (0.99, 0.21, 0.05). r²SCAN's own gap is 1.93 eV, and its least direct gap is 2.04 eV. Here k is in the reciprocal axes of the conventional cell."]}, "run_times": {"this_calculation": ["LC-ωPBE single point (18 atoms, 36 k-points): 49 s on 16 vCPUs (AMD EPYC).", "The DFT code, double-range-separated hybrid single point with band energies (18 atoms, 36 k-points, bands at 6 k-points): 4.0 min on 16 vCPUs (Intel Xeon).", "Together these used 76 vCPU-minutes."]}}